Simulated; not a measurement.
{"series": "Quadrupole couplings: pairs of H in oxygen vacancies in amorphous In–Ga–Zn oxides with In:Zn = 3:1", "what_changes": "Ga's share of the cations, and the rate of cooling where the members' names differ in it", "about": "These values are gathered from the members' own records, and the series may have further members that aren't given here. A pair of members is compared in the methods that have both. The methods disagree on it if two put it in opposite orders, each by more than any stated margin, and it's otherwise too close to tell if one is within that margin. Signs are counted likewise. A percentage is null where the mean size is within the margin. Agreement between methods doesn't show that they're right.", "quantities": [{"quantity": "the mean over a film of the size of ²H's C_Q at a hydroxyl's H at charge +2, in MHz", "methods_and_checks": ["Plane-wave PAW DFT in VASP 6.6.1, with the potentials In_d, Ga_d_GW, Zn, O and H, at 450 eV, in a periodic amorphous cell of about 72 metal atoms, made self-consistent at the one k-point (¼, ¼, ¼). Each run begins with a rough one in PBEsol, which in a charged cell gives a BRMIX warning, as it starts from neutral atoms. Every run is a single point at a structure that r²SCAN relaxed in our DFT code, in a cell that a learned potential had quenched. A defect's structure is a minimum from a search about one site. It needn't be the lowest there, nor its charge the stable one. The cell has one defect for about 100 O, and a uniform background cancels any charge. Its O are matched to the perfect film's by the least movement, which also names any vacant site, and a distance from the defect is from the nearest of that site and its H. r²SCAN and LAK are meta-GGAs, and HSE06 is a screened hybrid. A quadrupole coupling, as NMR sees it, is C_Q = eQV_zz/h, where V_zz is the largest principal value in size of the electric field gradient at the nucleus, with the atoms at rest and no spin. η is that tensor's asymmetry, from 0 to 1, and near 1 the sign of C_Q means little. Q is 2.85783 for ²H, −25.58 for ¹⁷O, 772 for ¹¹⁵In, 107 for ⁷¹Ga and 122 for ⁶⁷Zn, in mb (Pyykkö, Mol. Phys. 116, 1328, 2018), the last good to 8%. The cores are frozen, so their polarisation is left out. The atoms described are any H, any hydroxyl's O, the nearest metal to any H on metal and, where electrons are trapped, the nearby metal or pair of metals whose spheres gain most s electrons in r²SCAN. Beside an H, those must also match the metals that hold the electrons in our DFT code. If that leaves no O or no metal, the most changed one is added, which is that within 4 Å whose 1s level the defect moves most, up or down. In, Ga and Zn count as bonded to O within 2.65, 2.35 and 2.5 Å, and to H within 2.45, 2.2 and 2.25, and H to O within 1.3. Against PySCF's r²SCAN with all electrons in 11 small molecules, the gradients at In, Ga and Zn were on average 10 to 12% too small with the usual potentials, and 2 to 4% with semicore ones, which free the next s and p shells. With either they were about 4% too small at O, and 3% too large at H. In four cells of amorphous InGaZnO₄, semicore potentials raised In's by 10%, Ga's by 9% and Zn's by 4%. No value here is corrected for that. In five defects' cells with the usual potentials, a cutoff of 600 eV or four k-points moved an element's in r²SCAN by under 1% on average. No larger cell was tried, and no second code has repeated a film. Against seven measured couplings of Zn, Ga and O in crystalline oxides and hydroxides, r²SCAN's median miss was 20%, which misses our bar of 15%, LAK's 20% and HSE06's 18%. r²SCAN's were 20 to 26% too small at three Ga, 43% at the one Zn, and up to 17% too large at three O. With semicore potentials, which we tried afterwards, its median miss was 18%. We found none at In or H, or in a film. Sites with no such form, which can be most of them, give no value. Two sites that lead to one form count once, and a quantity is over those that have it in all its methods. The methods share their atoms, so they can agree on a difference that is only the sample's scatter."], "members": [{"member": "In:Ga:Zn = 3:1:1, cooled at 10 K/ps", "note": "Over 8 values, with a standard error of about 0.011. In 1, the form leaves a lasting rearrangement of the film.", "r²SCAN": 0.244, "LAK": 0.242, "HSE06": 0.245}, {"member": "In:Ga:Zn = 3:2:1, cooled at 10 K/ps", "note": "Over 8 values, with a standard error of about 0.025.", "r²SCAN": 0.225, "LAK": 0.223, "HSE06": 0.225}], "agreement": {"margin": 0.035, "all methods": {"on_each_member's_sign": {"agree": 2, "disagree": 0}, "on_each_pair's_order": {"agree": 0, "disagree": 0, "too_close_to_tell": 1}}, "LAK against r²SCAN": {"on_each_member's_sign": {"agree": 2, "disagree": 0}, "on_each_pair's_order": {"agree": 0, "disagree": 0, "too_close_to_tell": 1}, "mean_difference": -0.002, "mean_absolute_difference_as_percent_of_the_mean_size": 0.9, "mean_absolute_difference_in_changes_between_members_as_percent_of_their_mean_size": null}, "HSE06 against r²SCAN": {"on_each_member's_sign": {"agree": 2, "disagree": 0}, "on_each_pair's_order": {"agree": 0, "disagree": 0, "too_close_to_tell": 1}, "mean_difference": 0.0005, "mean_absolute_difference_as_percent_of_the_mean_size": 0.2, "mean_absolute_difference_in_changes_between_members_as_percent_of_their_mean_size": null}}}, {"quantity": "the mean over a film of the size of ²H's C_Q at an H on metal at charge +2, in MHz", "methods_and_checks": ["Plane-wave PAW DFT in VASP 6.6.1, with the potentials In_d, Ga_d_GW, Zn, O and H, at 450 eV, in a periodic amorphous cell of about 72 metal atoms, made self-consistent at the one k-point (¼, ¼, ¼). Each run begins with a rough one in PBEsol, which in a charged cell gives a BRMIX warning, as it starts from neutral atoms. Every run is a single point at a structure that r²SCAN relaxed in our DFT code, in a cell that a learned potential had quenched. A defect's structure is a minimum from a search about one site. It needn't be the lowest there, nor its charge the stable one. The cell has one defect for about 100 O, and a uniform background cancels any charge. Its O are matched to the perfect film's by the least movement, which also names any vacant site, and a distance from the defect is from the nearest of that site and its H. r²SCAN and LAK are meta-GGAs, and HSE06 is a screened hybrid. A quadrupole coupling, as NMR sees it, is C_Q = eQV_zz/h, where V_zz is the largest principal value in size of the electric field gradient at the nucleus, with the atoms at rest and no spin. η is that tensor's asymmetry, from 0 to 1, and near 1 the sign of C_Q means little. Q is 2.85783 for ²H, −25.58 for ¹⁷O, 772 for ¹¹⁵In, 107 for ⁷¹Ga and 122 for ⁶⁷Zn, in mb (Pyykkö, Mol. Phys. 116, 1328, 2018), the last good to 8%. The cores are frozen, so their polarisation is left out. The atoms described are any H, any hydroxyl's O, the nearest metal to any H on metal and, where electrons are trapped, the nearby metal or pair of metals whose spheres gain most s electrons in r²SCAN. Beside an H, those must also match the metals that hold the electrons in our DFT code. If that leaves no O or no metal, the most changed one is added, which is that within 4 Å whose 1s level the defect moves most, up or down. In, Ga and Zn count as bonded to O within 2.65, 2.35 and 2.5 Å, and to H within 2.45, 2.2 and 2.25, and H to O within 1.3. Against PySCF's r²SCAN with all electrons in 11 small molecules, the gradients at In, Ga and Zn were on average 10 to 12% too small with the usual potentials, and 2 to 4% with semicore ones, which free the next s and p shells. With either they were about 4% too small at O, and 3% too large at H. In four cells of amorphous InGaZnO₄, semicore potentials raised In's by 10%, Ga's by 9% and Zn's by 4%. No value here is corrected for that. In five defects' cells with the usual potentials, a cutoff of 600 eV or four k-points moved an element's in r²SCAN by under 1% on average. No larger cell was tried, and no second code has repeated a film. Against seven measured couplings of Zn, Ga and O in crystalline oxides and hydroxides, r²SCAN's median miss was 20%, which misses our bar of 15%, LAK's 20% and HSE06's 18%. r²SCAN's were 20 to 26% too small at three Ga, 43% at the one Zn, and up to 17% too large at three O. With semicore potentials, which we tried afterwards, its median miss was 18%. We found none at In or H, or in a film. Sites with no such form, which can be most of them, give no value. Two sites that lead to one form count once, and a quantity is over those that have it in all its methods. The methods share their atoms, so they can agree on a difference that is only the sample's scatter."], "members": [{"member": "In:Ga:Zn = 3:1:1, cooled at 10 K/ps", "note": "Over 8 values, with a standard error of about 0.006. In 1, the form leaves a lasting rearrangement of the film.", "r²SCAN": 0.053, "LAK": 0.055, "HSE06": 0.054}, {"member": "In:Ga:Zn = 3:2:1, cooled at 10 K/ps", "note": "Over 8 values, with a standard error of about 0.007.", "r²SCAN": 0.064, "LAK": 0.066, "HSE06": 0.065}], "agreement": {"margin": 0.01, "all methods": {"on_each_member's_sign": {"agree": 2, "disagree": 0}, "on_each_pair's_order": {"agree": 1, "disagree": 0}}, "LAK against r²SCAN": {"on_each_member's_sign": {"agree": 2, "disagree": 0}, "on_each_pair's_order": {"agree": 1, "disagree": 0}, "mean_difference": 0.002, "mean_absolute_difference_as_percent_of_the_mean_size": 3.4, "mean_absolute_difference_in_changes_between_members_as_percent_of_their_mean_size": 0.0}, "HSE06 against r²SCAN": {"on_each_member's_sign": {"agree": 2, "disagree": 0}, "on_each_pair's_order": {"agree": 1, "disagree": 0}, "mean_difference": 0.001, "mean_absolute_difference_as_percent_of_the_mean_size": 1.7, "mean_absolute_difference_in_changes_between_members_as_percent_of_their_mean_size": 0.0}}}, {"quantity": "the mean over a film of the size of ²H's C_Q at an H on metal at charge 0, in MHz", "methods_and_checks": ["Plane-wave PAW DFT in VASP 6.6.1, with the potentials In_d, Ga_d_GW, Zn, O and H, at 450 eV, in a periodic amorphous cell of about 72 metal atoms, made self-consistent at the one k-point (¼, ¼, ¼). Each run begins with a rough one in PBEsol, which in a charged cell gives a BRMIX warning, as it starts from neutral atoms. Every run is a single point at a structure that r²SCAN relaxed in our DFT code, in a cell that a learned potential had quenched. A defect's structure is a minimum from a search about one site. It needn't be the lowest there, nor its charge the stable one. The cell has one defect for about 100 O, and a uniform background cancels any charge. Its O are matched to the perfect film's by the least movement, which also names any vacant site, and a distance from the defect is from the nearest of that site and its H. r²SCAN and LAK are meta-GGAs, and HSE06 is a screened hybrid. A quadrupole coupling, as NMR sees it, is C_Q = eQV_zz/h, where V_zz is the largest principal value in size of the electric field gradient at the nucleus, with the atoms at rest and no spin. η is that tensor's asymmetry, from 0 to 1, and near 1 the sign of C_Q means little. Q is 2.85783 for ²H, −25.58 for ¹⁷O, 772 for ¹¹⁵In, 107 for ⁷¹Ga and 122 for ⁶⁷Zn, in mb (Pyykkö, Mol. Phys. 116, 1328, 2018), the last good to 8%. The cores are frozen, so their polarisation is left out. The atoms described are any H, any hydroxyl's O, the nearest metal to any H on metal and, where electrons are trapped, the nearby metal or pair of metals whose spheres gain most s electrons in r²SCAN. Beside an H, those must also match the metals that hold the electrons in our DFT code. If that leaves no O or no metal, the most changed one is added, which is that within 4 Å whose 1s level the defect moves most, up or down. In, Ga and Zn count as bonded to O within 2.65, 2.35 and 2.5 Å, and to H within 2.45, 2.2 and 2.25, and H to O within 1.3. Against PySCF's r²SCAN with all electrons in 11 small molecules, the gradients at In, Ga and Zn were on average 10 to 12% too small with the usual potentials, and 2 to 4% with semicore ones, which free the next s and p shells. With either they were about 4% too small at O, and 3% too large at H. In four cells of amorphous InGaZnO₄, semicore potentials raised In's by 10%, Ga's by 9% and Zn's by 4%. No value here is corrected for that. In five defects' cells with the usual potentials, a cutoff of 600 eV or four k-points moved an element's in r²SCAN by under 1% on average. No larger cell was tried, and no second code has repeated a film. Against seven measured couplings of Zn, Ga and O in crystalline oxides and hydroxides, r²SCAN's median miss was 20%, which misses our bar of 15%, LAK's 20% and HSE06's 18%. r²SCAN's were 20 to 26% too small at three Ga, 43% at the one Zn, and up to 17% too large at three O. With semicore potentials, which we tried afterwards, its median miss was 18%. We found none at In or H, or in a film. Sites with no such form, which can be most of them, give no value. Two sites that lead to one form count once, and a quantity is over those that have it in all its methods. The methods share their atoms, so they can agree on a difference that is only the sample's scatter."], "members": [{"member": "In:Ga:Zn = 3:1:1, cooled at 10 K/ps", "note": "Over 16 values, with a standard error of about 0.003. In 2, the form relaxes to another structure in HSE06. In 2, the form leaves a lasting rearrangement of the film.", "r²SCAN": 0.064, "LAK": 0.067, "HSE06": 0.067}, {"member": "In:Ga:Zn = 3:2:1, cooled at 10 K/ps", "note": "Over 16 values, with a standard error of about 0.004. In 4, the form leaves a lasting rearrangement of the film.", "r²SCAN": 0.072, "LAK": 0.074, "HSE06": 0.073}], "agreement": {"margin": 0.005, "all methods": {"on_each_member's_sign": {"agree": 2, "disagree": 0}, "on_each_pair's_order": {"agree": 1, "disagree": 0}}, "LAK against r²SCAN": {"on_each_member's_sign": {"agree": 2, "disagree": 0}, "on_each_pair's_order": {"agree": 1, "disagree": 0}, "mean_difference": 0.0025, "mean_absolute_difference_as_percent_of_the_mean_size": 3.7, "mean_absolute_difference_in_changes_between_members_as_percent_of_their_mean_size": 12.5}, "HSE06 against r²SCAN": {"on_each_member's_sign": {"agree": 2, "disagree": 0}, "on_each_pair's_order": {"agree": 1, "disagree": 0}, "mean_difference": 0.002, "mean_absolute_difference_as_percent_of_the_mean_size": 2.9, "mean_absolute_difference_in_changes_between_members_as_percent_of_their_mean_size": 25.0}}}, {"quantity": "the mean over a film of the size of ¹¹⁵In's C_Q at the nearest metal to an H on metal at charge 0, in MHz", "methods_and_checks": ["Plane-wave PAW DFT in VASP 6.6.1, with the potentials In_d, Ga_d_GW, Zn, O and H, at 450 eV, in a periodic amorphous cell of about 72 metal atoms, made self-consistent at the one k-point (¼, ¼, ¼). Each run begins with a rough one in PBEsol, which in a charged cell gives a BRMIX warning, as it starts from neutral atoms. Every run is a single point at a structure that r²SCAN relaxed in our DFT code, in a cell that a learned potential had quenched. A defect's structure is a minimum from a search about one site. It needn't be the lowest there, nor its charge the stable one. The cell has one defect for about 100 O, and a uniform background cancels any charge. Its O are matched to the perfect film's by the least movement, which also names any vacant site, and a distance from the defect is from the nearest of that site and its H. r²SCAN and LAK are meta-GGAs, and HSE06 is a screened hybrid. A quadrupole coupling, as NMR sees it, is C_Q = eQV_zz/h, where V_zz is the largest principal value in size of the electric field gradient at the nucleus, with the atoms at rest and no spin. η is that tensor's asymmetry, from 0 to 1, and near 1 the sign of C_Q means little. Q is 2.85783 for ²H, −25.58 for ¹⁷O, 772 for ¹¹⁵In, 107 for ⁷¹Ga and 122 for ⁶⁷Zn, in mb (Pyykkö, Mol. Phys. 116, 1328, 2018), the last good to 8%. The cores are frozen, so their polarisation is left out. The atoms described are any H, any hydroxyl's O, the nearest metal to any H on metal and, where electrons are trapped, the nearby metal or pair of metals whose spheres gain most s electrons in r²SCAN. Beside an H, those must also match the metals that hold the electrons in our DFT code. If that leaves no O or no metal, the most changed one is added, which is that within 4 Å whose 1s level the defect moves most, up or down. In, Ga and Zn count as bonded to O within 2.65, 2.35 and 2.5 Å, and to H within 2.45, 2.2 and 2.25, and H to O within 1.3. Against PySCF's r²SCAN with all electrons in 11 small molecules, the gradients at In, Ga and Zn were on average 10 to 12% too small with the usual potentials, and 2 to 4% with semicore ones, which free the next s and p shells. With either they were about 4% too small at O, and 3% too large at H. In four cells of amorphous InGaZnO₄, semicore potentials raised In's by 10%, Ga's by 9% and Zn's by 4%. No value here is corrected for that. In five defects' cells with the usual potentials, a cutoff of 600 eV or four k-points moved an element's in r²SCAN by under 1% on average. No larger cell was tried, and no second code has repeated a film. Against seven measured couplings of Zn, Ga and O in crystalline oxides and hydroxides, r²SCAN's median miss was 20%, which misses our bar of 15%, LAK's 20% and HSE06's 18%. r²SCAN's were 20 to 26% too small at three Ga, 43% at the one Zn, and up to 17% too large at three O. With semicore potentials, which we tried afterwards, its median miss was 18%. We found none at In or H, or in a film. Sites with no such form, which can be most of them, give no value. Two sites that lead to one form count once, and a quantity is over those that have it in all its methods. The methods share their atoms, so they can agree on a difference that is only the sample's scatter."], "members": [{"member": "In:Ga:Zn = 3:1:1, cooled at 10 K/ps", "note": "Over 6 values, with a standard error of about 39. In 1, the form relaxes to another structure in HSE06.", "r²SCAN": 249.0, "LAK": 247.0, "HSE06": 261.0}, {"member": "In:Ga:Zn = 3:2:1, cooled at 10 K/ps", "note": "Over 6 values, with a standard error of about 55.", "r²SCAN": 295.0, "LAK": 293.0, "HSE06": 308.0}], "agreement": {"margin": 78.0, "all methods": {"on_each_member's_sign": {"agree": 2, "disagree": 0}, "on_each_pair's_order": {"agree": 0, "disagree": 0, "too_close_to_tell": 1}}, "LAK against r²SCAN": {"on_each_member's_sign": {"agree": 2, "disagree": 0}, "on_each_pair's_order": {"agree": 0, "disagree": 0, "too_close_to_tell": 1}, "mean_difference": -2.0, "mean_absolute_difference_as_percent_of_the_mean_size": 0.7, "mean_absolute_difference_in_changes_between_members_as_percent_of_their_mean_size": null}, "HSE06 against r²SCAN": {"on_each_member's_sign": {"agree": 2, "disagree": 0}, "on_each_pair's_order": {"agree": 0, "disagree": 0, "too_close_to_tell": 1}, "mean_difference": 12.5, "mean_absolute_difference_as_percent_of_the_mean_size": 4.6, "mean_absolute_difference_in_changes_between_members_as_percent_of_their_mean_size": null}}}, {"quantity": "the mean over a film of the size of ¹⁷O's C_Q at a hydroxyl's O at charge +2, in MHz", "methods_and_checks": ["Plane-wave PAW DFT in VASP 6.6.1, with the potentials In_d, Ga_d_GW, Zn, O and H, at 450 eV, in a periodic amorphous cell of about 72 metal atoms, made self-consistent at the one k-point (¼, ¼, ¼). Each run begins with a rough one in PBEsol, which in a charged cell gives a BRMIX warning, as it starts from neutral atoms. Every run is a single point at a structure that r²SCAN relaxed in our DFT code, in a cell that a learned potential had quenched. A defect's structure is a minimum from a search about one site. It needn't be the lowest there, nor its charge the stable one. The cell has one defect for about 100 O, and a uniform background cancels any charge. Its O are matched to the perfect film's by the least movement, which also names any vacant site, and a distance from the defect is from the nearest of that site and its H. r²SCAN and LAK are meta-GGAs, and HSE06 is a screened hybrid. A quadrupole coupling, as NMR sees it, is C_Q = eQV_zz/h, where V_zz is the largest principal value in size of the electric field gradient at the nucleus, with the atoms at rest and no spin. η is that tensor's asymmetry, from 0 to 1, and near 1 the sign of C_Q means little. Q is 2.85783 for ²H, −25.58 for ¹⁷O, 772 for ¹¹⁵In, 107 for ⁷¹Ga and 122 for ⁶⁷Zn, in mb (Pyykkö, Mol. Phys. 116, 1328, 2018), the last good to 8%. The cores are frozen, so their polarisation is left out. The atoms described are any H, any hydroxyl's O, the nearest metal to any H on metal and, where electrons are trapped, the nearby metal or pair of metals whose spheres gain most s electrons in r²SCAN. Beside an H, those must also match the metals that hold the electrons in our DFT code. If that leaves no O or no metal, the most changed one is added, which is that within 4 Å whose 1s level the defect moves most, up or down. In, Ga and Zn count as bonded to O within 2.65, 2.35 and 2.5 Å, and to H within 2.45, 2.2 and 2.25, and H to O within 1.3. Against PySCF's r²SCAN with all electrons in 11 small molecules, the gradients at In, Ga and Zn were on average 10 to 12% too small with the usual potentials, and 2 to 4% with semicore ones, which free the next s and p shells. With either they were about 4% too small at O, and 3% too large at H. In four cells of amorphous InGaZnO₄, semicore potentials raised In's by 10%, Ga's by 9% and Zn's by 4%. No value here is corrected for that. In five defects' cells with the usual potentials, a cutoff of 600 eV or four k-points moved an element's in r²SCAN by under 1% on average. No larger cell was tried, and no second code has repeated a film. Against seven measured couplings of Zn, Ga and O in crystalline oxides and hydroxides, r²SCAN's median miss was 20%, which misses our bar of 15%, LAK's 20% and HSE06's 18%. r²SCAN's were 20 to 26% too small at three Ga, 43% at the one Zn, and up to 17% too large at three O. With semicore potentials, which we tried afterwards, its median miss was 18%. We found none at In or H, or in a film. Sites with no such form, which can be most of them, give no value. Two sites that lead to one form count once, and a quantity is over those that have it in all its methods. The methods share their atoms, so they can agree on a difference that is only the sample's scatter."], "members": [{"member": "In:Ga:Zn = 3:1:1, cooled at 10 K/ps", "note": "Over 8 values, with a standard error of about 0.32. In 1, the form leaves a lasting rearrangement of the film.", "r²SCAN": 5.34, "LAK": 5.53, "HSE06": 5.4}, {"member": "In:Ga:Zn = 3:2:1, cooled at 10 K/ps", "note": "Over 8 values, with a standard error of about 0.48.", "r²SCAN": 5.45, "LAK": 5.57, "HSE06": 5.52}], "agreement": {"margin": 0.67, "all methods": {"on_each_member's_sign": {"agree": 2, "disagree": 0}, "on_each_pair's_order": {"agree": 0, "disagree": 0, "too_close_to_tell": 1}}, "LAK against r²SCAN": {"on_each_member's_sign": {"agree": 2, "disagree": 0}, "on_each_pair's_order": {"agree": 0, "disagree": 0, "too_close_to_tell": 1}, "mean_difference": 0.155, "mean_absolute_difference_as_percent_of_the_mean_size": 2.9, "mean_absolute_difference_in_changes_between_members_as_percent_of_their_mean_size": null}, "HSE06 against r²SCAN": {"on_each_member's_sign": {"agree": 2, "disagree": 0}, "on_each_pair's_order": {"agree": 0, "disagree": 0, "too_close_to_tell": 1}, "mean_difference": 0.065, "mean_absolute_difference_as_percent_of_the_mean_size": 1.2, "mean_absolute_difference_in_changes_between_members_as_percent_of_their_mean_size": null}}}, {"quantity": "the mean over a film of the size of ¹⁷O's C_Q at the most changed O within 4 Å at charge 0, in MHz", "methods_and_checks": ["Plane-wave PAW DFT in VASP 6.6.1, with the potentials In_d, Ga_d_GW, Zn, O and H, at 450 eV, in a periodic amorphous cell of about 72 metal atoms, made self-consistent at the one k-point (¼, ¼, ¼). Each run begins with a rough one in PBEsol, which in a charged cell gives a BRMIX warning, as it starts from neutral atoms. Every run is a single point at a structure that r²SCAN relaxed in our DFT code, in a cell that a learned potential had quenched. A defect's structure is a minimum from a search about one site. It needn't be the lowest there, nor its charge the stable one. The cell has one defect for about 100 O, and a uniform background cancels any charge. Its O are matched to the perfect film's by the least movement, which also names any vacant site, and a distance from the defect is from the nearest of that site and its H. r²SCAN and LAK are meta-GGAs, and HSE06 is a screened hybrid. A quadrupole coupling, as NMR sees it, is C_Q = eQV_zz/h, where V_zz is the largest principal value in size of the electric field gradient at the nucleus, with the atoms at rest and no spin. η is that tensor's asymmetry, from 0 to 1, and near 1 the sign of C_Q means little. Q is 2.85783 for ²H, −25.58 for ¹⁷O, 772 for ¹¹⁵In, 107 for ⁷¹Ga and 122 for ⁶⁷Zn, in mb (Pyykkö, Mol. Phys. 116, 1328, 2018), the last good to 8%. The cores are frozen, so their polarisation is left out. The atoms described are any H, any hydroxyl's O, the nearest metal to any H on metal and, where electrons are trapped, the nearby metal or pair of metals whose spheres gain most s electrons in r²SCAN. Beside an H, those must also match the metals that hold the electrons in our DFT code. If that leaves no O or no metal, the most changed one is added, which is that within 4 Å whose 1s level the defect moves most, up or down. In, Ga and Zn count as bonded to O within 2.65, 2.35 and 2.5 Å, and to H within 2.45, 2.2 and 2.25, and H to O within 1.3. Against PySCF's r²SCAN with all electrons in 11 small molecules, the gradients at In, Ga and Zn were on average 10 to 12% too small with the usual potentials, and 2 to 4% with semicore ones, which free the next s and p shells. With either they were about 4% too small at O, and 3% too large at H. In four cells of amorphous InGaZnO₄, semicore potentials raised In's by 10%, Ga's by 9% and Zn's by 4%. No value here is corrected for that. In five defects' cells with the usual potentials, a cutoff of 600 eV or four k-points moved an element's in r²SCAN by under 1% on average. No larger cell was tried, and no second code has repeated a film. Against seven measured couplings of Zn, Ga and O in crystalline oxides and hydroxides, r²SCAN's median miss was 20%, which misses our bar of 15%, LAK's 20% and HSE06's 18%. r²SCAN's were 20 to 26% too small at three Ga, 43% at the one Zn, and up to 17% too large at three O. With semicore potentials, which we tried afterwards, its median miss was 18%. We found none at In or H, or in a film. Sites with no such form, which can be most of them, give no value. Two sites that lead to one form count once, and a quantity is over those that have it in all its methods. The methods share their atoms, so they can agree on a difference that is only the sample's scatter."], "members": [{"member": "In:Ga:Zn = 3:1:1, cooled at 10 K/ps", "note": "Over 8 values, with a standard error of about 0.43. In 1, the form relaxes to another structure in HSE06. In 1, the form leaves a lasting rearrangement of the film.", "r²SCAN": 3.66, "LAK": 3.45, "HSE06": 3.82}, {"member": "In:Ga:Zn = 3:2:1, cooled at 10 K/ps", "note": "Over 8 values, with a standard error of about 0.51. In 2, the form leaves a lasting rearrangement of the film.", "r²SCAN": 3.0, "LAK": 2.84, "HSE06": 3.16}], "agreement": {"margin": 0.73, "all methods": {"on_each_member's_sign": {"agree": 2, "disagree": 0}, "on_each_pair's_order": {"agree": 0, "disagree": 0, "too_close_to_tell": 1}}, "LAK against r²SCAN": {"on_each_member's_sign": {"agree": 2, "disagree": 0}, "on_each_pair's_order": {"agree": 0, "disagree": 0, "too_close_to_tell": 1}, "mean_difference": -0.185, "mean_absolute_difference_as_percent_of_the_mean_size": 5.6, "mean_absolute_difference_in_changes_between_members_as_percent_of_their_mean_size": null}, "HSE06 against r²SCAN": {"on_each_member's_sign": {"agree": 2, "disagree": 0}, "on_each_pair's_order": {"agree": 0, "disagree": 0, "too_close_to_tell": 1}, "mean_difference": 0.16, "mean_absolute_difference_as_percent_of_the_mean_size": 4.8, "mean_absolute_difference_in_changes_between_members_as_percent_of_their_mean_size": null}}}]}